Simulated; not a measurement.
{"formula": "LaNp4O12", "space_group": "C2/m", "property": "relaxed structure and formation energy", "method": {"name": "r²SCAN", "program": "dft", "known_error": "On compounds of Pa to Cm in our tests, with or without rVV10, it missed over 50 measured formation enthalpies by 0.07 to 0.08 eV per atom and 147 volumes by 2.2% on average."}, "notes": ["A learned potential took the relaxation's first steps, and DFT finished it. No distortion of lower symmetry was looked for, except any that an order of spins or orbitals brings, so the crystal may be unstable against one.", "The values with spin–orbit coupling rest on a further run, with no atom moved and the spins started along c. All the others leave it out. With Pa to Cm we haven't tested the coupling's effect on the formation energy against measurement, and it can differ much between functionals and between programs.", "The hull is built from a list of measured and predicted phases of these elements, in the same method. Most of those were relaxed by a learned potential and then loosely by DFT, which in a few left the potential's cell as it was.", "In our tests the cohesive energies of Th to Cm missed by up to 1 eV per atom.", "A label such as Np1 counts that element's sites, in the structure's order.", "The formation energy is relative to double hcp La, α-Np and O₂ molecules.", "Our list of phases has no other structure of this formula, so none was compared.", "A partly filled 5f shell has several states in r²SCAN, and a calculation can end in one that is up to 0.1 eV per atom above the lowest, with another gap and another ranking of the magnetic orders. An order of the 5f electrons can distort a crystal far more here than it really does: in our tests it strained a cubic one by 3.5%.", "The moments on neptunium are the spins alone, without the orbital moment, which opposes the spin and is usually as large or larger. The real moments on neptunium, and their order, may be quite different, or they may vanish.", "Neptunium has no stable isotope, so this crystal is radioactive.", "r²SCAN can give a metal moments that are too large, or that the real one lacks, and can choose the wrong order."], "caution": "Some of these results are doubtful; see the notes after them.", "values": {"formation_energy_eV_per_atom": -3.261, "energy_above_hull_meV_per_atom": 73, "cohesive_energy_eV_per_atom": 6.52, "band_gap_eV": 0.0, "states_at_fermi_level_per_eV_per_atom": 0.1, "unenhanced_sommerfeld_coefficient_mJ_per_K2_per_mol_of_atoms": 0.24, "density_g_per_cm3": 7.26, "volume_Å3_per_atom": 17.21, "magnetic_order": "ferromagnetic", "kind_of_order_is_decided_in_this_method": false, "net_moment_μB_per_formula_unit": 7.0, "formation_energy_with_spin_orbit_eV_per_atom": -3.302, "band_gap_with_spin_orbit_eV": 0.0, "states_at_fermi_level_with_spin_orbit_per_eV_per_atom": 0.12, "dimensions_of_bonding": 3, "is_polar": false, "nearest_neighbours_Å": {"Np–O": 1.88, "La–O": 2.54}, "neighbours": {"La": "8 O (4 at 2.54 and 4 at 2.56 Å) [LaO₈ cube; 4 more O at 3.30 to 3.37 Å]", "Np1": "6 O (4 at 2.07 and 2 at 2.31 Å) [NpO₆ octahedron, uneven bonds, angles 82 to 98°]", "Np2": "6 O (2 at 1.88 and 4 at 2.32 Å, the nearest two 180° apart) [NpO₆ octahedron, uneven bonds, angles 77 to 103°]", "Np3": "6 O (2 at 2.00, 2 at 2.10 and 2 at 2.25 Å) [NpO₆ octahedron, uneven bonds, angles 81 to 99°]", "O1": "2 Np at 2.10 Å (160° apart)", "O2": "2 Np at 1.88 and 2.31 Å (161° apart)", "O3": "2 Np at 2.07 and 2.25 Å (154° apart) and 1 La at 2.54 Å", "O4": "2 Np at 2.00 and 2.32 Å (154° apart) and 1 La at 2.56 Å"}, "shortest_distances_of_other_pairs_Å": {"La–Np": 3.58}, "lowest_mixture_of_other_formulas": [{"formula": "Np2O5", "space_group": "C2/c", "share_of_atoms": 0.618, "formation_energy_eV_per_atom": -3.315, "structure_is_from": "the Materials Project"}, {"formula": "La2Np2O9", "space_group": "P-1", "share_of_atoms": 0.382, "formation_energy_eV_per_atom": -3.366, "structure_is_by_analogy": true}], "energy_above_that_mixture_meV_per_atom": 73}, "structure": {"cell": {"a": 8.266, "b": 11.773, "c": 7.161, "beta": 122.89}, "sites": [["La", "2a", 0, 0, 0], ["Np", "2c", 0, 0, 0.5], ["Np", "2d", 0, 0.5, 0.5], ["Np", "4e", 0.25, 0.25, 0], ["O", "4g", 0, 0.2802, 0], ["O", "4i", 0.3029, 0, 0.5573], ["O", "8j", 0.0672, 0.1155, 0.75], ["O", "8j", 0.1971, 0.377, 0.7893]], "relaxed_in": "r²SCAN", "before_relaxation": {"source": "a calculated one from the Alexandria database", "space_group": "I4/mmm", "cell": {"a": 8.402, "c": 8.231}, "sites": [["La", "2a", 0, 0, 0], ["Np", "8f", 0.25, 0.25, 0.25], ["O", "8h", 0.2781, 0.2781, 0], ["O", "16n", 0, 0.2353, 0.1994]]}}, "notes_on_the_results": {"notes": ["The states at the Fermi level are averaged over about 0.1 eV. Its bands overlap so little that this average may be what gives it most of them, so they and the Sommerfeld coefficient are only rough.", "The crystal's relaxation began in space group I4/mmm with 17 atoms in the primitive cell, and didn't keep that symmetry.", "Through its 8 O, La shares edges with 8 Np. Through its 6 O, each Np shares edges with 2 La, and corners with 6 Np (Np–O–Np 154 to 161°).", "The magnetic order is undecided, since an order that lay near or below parallel spins in rougher runs has no final run on this structure.", "Any gap is under 0.05 eV, as the valence and conduction bands touch or nearly do. r²SCAN puts the filled 5f levels of neptunium too high and the empty ones too low, which can close a gap, and then makes its magnetic order unreliable. Such salts are usually insulators, so the real crystal may well have a gap.", "With spin–orbit coupling it has no gap, as the valence and conduction bands, of both spins together, touch. Without it there is none, as they touch."]}, "run_times": {"relaxation_and_ground_state": ["The learned potential PET-OMat, first guess at the structure, which DFT may not use (17 atoms): 12 s on 4 vCPUs (AMD EPYC).", "r²SCAN single point, 4 runs (17 atoms): from 30 s (4×4×4 k-mesh, light settings) to 4.9 min (4×4×4 k-mesh, spin-polarised, light settings) on 4 vCPUs (Intel Xeon), summing to 8.2 min.", "r²SCAN single point, 21 runs (spin-polarised): from 33 s (17 atoms, 4×4×4 k-mesh, light settings) to 3.2 min (17 atoms, 288 k-points) on 16 vCPUs (Intel Xeon), summing to 32 min.", "r²SCAN relaxation, 6 runs (spin-polarised): from 84 s (17 atoms, 192 k-points, 5 steps) to 8.5 min (17 atoms, 288 k-points, 10 steps) on 16 vCPUs (Intel Xeon), summing to 32 min.", "r²SCAN relaxation (17 atoms, 192 k-points, spin-polarised, 15 steps): 30 min on 32 vCPUs (Intel Xeon).", "r²SCAN relaxation, with its SCF unconverged (17 atoms, 192 k-points, spin-polarised): 3.0 min on 16 vCPUs (Intel Xeon).", "r²SCAN single point with band energies, 3 runs (17 atoms, 288 k-points, spin-polarised): from 3.1 min (bands at 5 k-points) to 4.0 min (bands at 242 k-points) on 16 vCPUs (Intel Xeon), summing to 10 min.", "r²SCAN single point with density of states (17 atoms, 4×4×4 k-mesh, 8×8×8 k-mesh for the density of states, spin-polarised): 88 s on 16 vCPUs (Intel Xeon).", "r²SCAN+SOC single point with density of states (17 atoms, 4×4×4 k-mesh, 8×8×8 k-mesh for the density of states): 9.6 min on 16 vCPUs (Intel Xeon).", "r²SCAN+SOC single point with band energies (17 atoms, 4×4×4 k-mesh, bands at 14 k-points): 6.3 min on 16 vCPUs (Intel Xeon).", "Together these used 42 vCPU-hours."]}}